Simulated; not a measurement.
{"formula": "CsCuCo2Cl8", "space_group": "R-3", "property": "effective masses", "method": {"name": "r²SCAN+U+rVV10 without spin–orbit coupling or phonons, as the bare bands' conductivity masses, averaged over each edge's carriers at 300 K", "program": "The DFT code and BoltzTraP2 26.3.1"}, "notes": ["A carrier's mass is the harmonic mean over directions.", "The distance to the next band is the least at one k-point, among the states within 0.1 eV of the edge.", "A density-of-states mass is that of one band with both spins which would hold as many carriers.", "Spin–orbit coupling splits a degenerate valence top, and can make the holes' density-of-states mass lighter.", "The moments are held in their order, which a real crystal may have lost at 300 K. Another order, even of nearly the same energy, can halve or double a heavy mass.", "These masses can depend strongly on the U, and with the same U two codes differed by a quarter in one of our tests. Real carriers in such a crystal may hop as small polarons, which are left out.", "Coordinates of k are in the reciprocal axes of the conventional cell.", "The remaining notes are on the crystal's structure and ground state.", "r²SCAN binds monovalent Cu in halides too weakly against divalent Cu and the metal, by 0.3 to 0.5 eV for each Cu atom in our tests against measurement. So it makes the real CuCl, CuBr and CuI unstable, and halides with less Cu too stable.", "r²SCAN+U+rVV10 can choose the wrong magnetic order, or give one to a crystal that really has none."], "caution": "Some of these results are doubtful; see the notes after them.", "values": {"electron_mass_mₑ": 4.5, "electron_masses_by_direction_mₑ": {"in the ab plane": 3.4, "along c": 14}, "electron_density_of_states_mass_mₑ": 6.6, "effective_density_of_conduction_states_at_300_K_per_cm3": 4.2e+20, "conduction_bottom_at": "zone-boundary point k = (0, 0.5, 1)", "distance_to_the_next_conduction_band_of_its_spin_eV": 0.04, "distance_to_the_conduction_bottom_of_the_other_spin_eV": 2.93, "hole_mass_mₑ": 3.9, "hole_masses_by_direction_mₑ": {"in the ab plane": 3.2, "along c": 6.3}, "hole_density_of_states_mass_mₑ": 4.6, "effective_density_of_valence_states_at_300_K_per_cm3": 2.4e+20, "valence_top_at": "zone-boundary point k = (0, 0, 1.5)", "distance_to_the_next_valence_band_of_its_spin_eV": 0.0, "distance_to_the_valence_top_of_the_other_spin_eV": 0.13}, "structure": {"cell": {"a": 6.166, "c": 26.819}, "sites": [["Cs", "3a", 0, 0, 0], ["Cu", "3b", 0, 0, 0.5], ["Co", "6c", 0, 0, 0.2395], ["Cl", "6c", 0, 0, 0.3218], ["Cl", "18f", 0.0304, 0.3476, 0.1157]], "relaxed_in": "r²SCAN+U+rVV10 (U = 2.3 eV on Co)", "starting_structure": "a calculated one from the Alexandria database"}, "ground_state": {"method": "r²SCAN+U+rVV10", "program": "dft", "energy_above_hull_meV_per_atom": 74, "magnetic_order": "ferrimagnetic", "kind_of_order_is_decided_in_this_method": false}, "notes_on_the_results": {"notes": ["Two bands of one spin meet at the valence top, to within 5 meV.", "The gap of these bands, 0.26 eV, is well under HSE06's, 0.87, but HSE06 can overstate the gaps of such compounds, so either may be the nearer.", "The real crystal may be a metal, without these band edges.", "The remaining notes are on the crystal's structure and ground state.", "The magnetic order is undecided, since the lowest states are too close to rank with confidence.", "The gap depends on the order: in r²SCAN+U+rVV10 and on the same k-points, another state, with opposed spins and no net moment, has a gap that is 0.06 eV wider.", "The crystal has moments on Cu, which has no U, and in our tests on such compounds so narrow a gap in r²SCAN+U+rVV10 was typically a seventh of HSE06's."], "on_the_method": {"known_error": "We have no test on magnets or on bands as narrow as its electrons' and holes', whose masses depend strongly on the functional and the U, and whose real carriers often hop as small polarons."}}, "run_times": {"this_property": ["r²SCAN+U+rVV10 single point with band energies, 6 runs (12 atoms, 196 k-points, spin-polarised): from 15 s (bands at 1 k-point) to 54 s (bands at 265 k-points) on 16 vCPUs (Intel Xeon), summing to 4.4 min.", "BoltzTraP2, band interpolation and Boltzmann transport (12 atoms, 11 bands, 530 irreducible k-points): 6 s on 4 vCPUs (Intel Xeon).", "Together these used 71 vCPU-minutes."]}}